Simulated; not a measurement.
{"formula": "MgHg3Se4", "space_group": "I-42m", "property": "Pockels effect", "method": {"name": "r²SCAN perturbation theory for χ⁽²⁾, the Raman tensors and the Born charges, and r²SCAN+rVV10 finite displacements for the vibrations at Γ, in a clamped cell at 0 K and at low optical frequency", "program": "The DFT code, with our own scripts for combining those by Veithen, Gonze and Ghosez's formula", "known_error": "The error of these figures isn't known, since our tests against measurement counted no such run."}, "notes": ["The values leave out spin–orbit coupling."], "caution": "The crystal's structure or ground state is in some doubt; see the notes after the results.", "structure": {"cell": {"a": 6.089, "c": 12.171}, "sites": [["Mg", "2a", 0, 0, 0], ["Hg", "2b", 0, 0, 0.5], ["Hg", "4d", 0, 0.5, 0.25], ["Se", "8i", 0.2431, 0.2431, 0.1218]], "relaxed_in": "r²SCAN+rVV10", "starting_structure": "a calculated one from the Alexandria database"}, "values": {"largest_r_pm_per_V": null, "largest_n3r_pm_per_V": null, "largest_n3r_over_the_permittivity_along_the_field_pm_per_V": null}, "ground_state": {"method": "r²SCAN+rVV10", "program": "dft", "energy_above_hull_meV_per_atom": 36, "magnetic_order": "none"}, "notes_on_the_results": {"notes": ["This run failed a check, so its figures are only in these notes, as calculated, and aren't given as values. In r²SCAN+rVV10 the gap is only 0.30 eV, just under our limit of 0.3 eV, below which a response of third order may be far off. In r²SCAN+rVV10 the least direct gap is only 0.30 eV, under our limit of 0.7 eV, below which a response of third order depends strongly on the gap, and may not be converged. In r²SCAN+rVV10 the least direct gap is only 0.30 eV, just under our limit of 0.3 eV, below which the response to a field may not be converged.", "The electrons' response keeps r²SCAN's own gap, which is about 0.3 eV on its k-mesh, though a mesh can miss the band edges. The cell is clamped, as above its acoustic resonances, so the part that a piezoelectric strain adds is left out.", "r in pm/V, with its electrons' and its ions' parts in brackets, and x, y and z along a, b and c: r₄₁ = −14.6 (−7.30, −7.34), r₆₃ = −14.1 (−7.17, −6.95), and symmetry gives the rest.", "The largest coefficient for any polarisation of the light and direction of the field is 16.7 pm/V, for light polarised at θ = 54° from z and φ = 45° from x, and a field at θ = 57° from z and φ = 45° from x. The clamped permittivity along that field is 18.9.", "Of that coefficient, taken as positive, the electrons give +8.38 pm/V and the ions +8.33. The ions' largest parts come from the vibrations at 16 cm⁻¹ (+2.50 pm/V, with its kinetic energy 82% on Hg and 16% on Se), 42 cm⁻¹ (+2.43 pm/V, with 69% on Hg and 25% on Se) and 38 cm⁻¹ (+2.10 pm/V, with 66% on Hg and 26% on Se).", "The electrons' refractive index n at low frequency is 3.074 for light polarised across c and 3.047 along it. A field E changes the refractive index n by −n³rE/2.", "The product n³r reaches 481 pm/V, for about the same light and field as r.", "The ratio of n³r to the clamped permittivity along the field reaches 25.4 pm/V, for about the same light and field as r.", "The remaining notes are on the crystal's structure and ground state.", "In r²SCAN+rVV10, a gap as narrow as this crystal's is often half the real one, or less."]}, "run_times": {"this_property": ["r²SCAN DFPT Raman tensors and χ⁽²⁾ with their ground state (8 atoms, 4×4×4 k-mesh, 7×7×7 k-mesh for the density and further k-points of its own for the field's response): 14 min on 16 vCPUs (AMD EPYC).", "r²SCAN+rVV10 finite-difference Γ-point phonons with their ground state, 2 runs (8 atoms): 2.0 min (200 k-points) and 4.9 min (800 k-points) on 16 vCPUs (AMD EPYC).", "r²SCAN DFPT permittivity and Born charges with their ground state (8 atoms, 200 k-points, further k-points of its own for the field's response): 55 s on 16 vCPUs (AMD EPYC).", "Together these used 5.9 vCPU-hours."]}}